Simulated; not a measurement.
{"formula": "Cs2PdI6", "space_group": "I4/mmm", "property": "band gap under pressure", "method": {"name": "r²SCAN+rVV10, from cells of slightly less and more volume with the shape and atoms relaxed, at 0 K", "program": "dft", "known_error": "In our tests of r²SCAN on nine mostly stiff crystals without moments, the gap's dE/d ln V was on average 1.0 eV from the measured one and its dE/dP 7 meV per GPa, though a soft crystal's error per GPa can be many times that."}, "notes": ["The slopes leave out spin–orbit coupling, which can change them.", "The remaining notes are on the crystal's structure and ground state.", "A real form can lie above another if it is made at high pressure or temperature. DFT can also misrank two forms, as r²SCAN puts rutile above anatase, and hcp Co above bcc.", "With spin–orbit coupling a gap in r²SCAN+rVV10 is usually too narrow, so it needn't be nearer the real one than the gap without."], "caution": "Some of these results are doubtful; see the notes after them.", "values": {"gap_slope_with_pressure_meV_per_GPa": -256, "gap_slope_with_log_volume_eV": 4.02, "least_direct_gap_slope_with_log_volume_eV": 2.57, "hydrostatic_bulk_modulus_GPa": 15.7}, "structure": {"cell": {"a": 8.949, "c": 9.039}, "sites": [["Cs", "4d", 0, 0.5, 0.25], ["Pd", "2a", 0, 0, 0], ["I", "4e", 0, 0, 0.3397], ["I", "8h", 0.2094, 0.2094, 0]], "relaxed_in": "r²SCAN+rVV10", "starting_structure": "a measured one from the Crystallography Open Database"}, "ground_state": {"method": "r²SCAN+rVV10", "program": "dft", "energy_above_hull_meV_per_atom": 16, "band_gap_eV": 0.45, "band_gap_with_spin_orbit_eV": 0.28, "magnetic_order": "none"}, "notes_on_the_results": {"notes": ["With 2% less and more volume (steps of 0.02 in ln V), and the shape and atoms relaxed, the pressure changes by +0.33 and −0.29 GPa, which is a bulk modulus of 15.7 GPa. Each 1% of volume changes a by 0.34% and c by 0.31%.", "The r²SCAN+rVV10 gap changes by −81 meV when squeezed and by +79 meV when stretched, so dE/d ln V is 4.02 eV and dE/dP is −255.7 meV per GPa.", "The least direct gap changes by −51 meV when squeezed and by +51 meV when stretched, so its dE/d ln V is 2.57 eV and its dE/dP is −163.6 meV per GPa.", "Its elastic constants didn't settle whether the structure is mechanically stable, and these results are for it with its symmetry kept.", "The remaining notes are on the crystal's structure and ground state.", "The crystal lies 16 meV per atom above another structure of this formula, a measured one (COD 4300059) in space group Fm-3m.", "In r²SCAN+rVV10, a gap as narrow as this crystal's is often half the real one, or less."]}, "run_times": {"this_property": ["r²SCAN+rVV10 relaxation in a fixed cell, 5 runs (9 atoms, 5×5×5 k-mesh): from 8 s (1 step) to 16 s (4 steps) on 16 vCPUs (AMD EPYC), summing to 55 s.", "r²SCAN+rVV10 single point with band energies, 3 runs (9 atoms, 4×4×4 k-mesh, bands at 14 k-points): 11 to 14 s each on 4 vCPUs (AMD EPYC), summing to 38 s.", "Together these used 17 vCPU-minutes."]}}